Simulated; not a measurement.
{"formula": "EuOI", "space_group": "P4/nmm", "property": "Mössbauer parameters", "of": {"nucleus": "151Eu"}, "method": {"name": "r²SCAN+rVV10", "program": "dft", "known_error": "In our tests its isomer shifts missed 26 measured ones by 1.3 mm/s on average, of a range of 14."}, "notes": ["The parameters are for atoms at rest. Velocities are for the γ ray of 21.54 keV. The coupling is eQVzz, for the ground level's tabulated quadrupole moment Q of +903 mb (Stone, IAEA, INDC(NDS)-0833, 2021).", "The isomer shift is against EuF₃, from the density at the nucleus by a straight line that is fitted to the measured shifts of 26 sites. It spreads the shifts of Eu(II) about half as widely again as they are measured. For Eu(III) it has held only in oxides and a fluoride. Beside Cl and Br, r²SCAN left that ion partly divalent, and its shift 4 mm/s too low. We haven't compared this nucleus's calculated couplings with measured ones.", "Spin–orbit coupling is left out, which can move the gradients at and beside Eu and I. In our tests it moved some heavy elements' by next to nothing, and Bi's in Bi₂Se₃ by over half.", "The gradients are those of the magnetic state, whose order, uneven filling of the orbitals or slight distortion can give a site a gradient or an asymmetry that the structure's symmetry forbids.", "In a metal, Eu that is really trivalent or of intermediate valence can come out too nearly divalent, with a shift that is several mm/s too low.", "The remaining notes are on the crystal's structure and ground state.", "r²SCAN can make the volume of a compound of divalent Eu 5% too small. It also binds trivalent Eu too weakly, by about 0.6 eV for each Eu atom beyond its usual error, in our test against measurement."], "caution": "The crystal's structure or ground state is in some doubt; see the notes after the results.", "values": {"sites": {"Eu": {"isomer_shift_mm_per_s": 0.1, "quadrupole_coupling_mm_per_s": null}}}, "structure": {"origin_choice": 2, "cell": {"a": 3.98, "c": 9.267}, "sites": [["Eu", "2c", 0.25, 0.25, 0.1236], ["O", "2a", 0.75, 0.25, 0], ["I", "2c", 0.25, 0.25, 0.6694]], "relaxed_in": "r²SCAN+rVV10", "starting_structure": "a measured one from the Crystallography Open Database"}, "ground_state": {"method": "r²SCAN+rVV10", "program": "dft", "energy_above_hull_meV_per_atom": 0, "magnetic_order": "ferromagnetic"}, "notes_on_the_results": {"notes": ["At Eu the calculation gives a quadrupole coupling eQVzz of +16.35 mm/s, from Vzz = +13.0 along c and η = 0, with Vzz in 10²¹ V/m².", "No quadrupole coupling is given as a value, since the f shell isn't half full, and this calculation can't be relied on for which of its orbitals are filled.", "No hyperfine field is given, since in our tests at Eu and Gd its contact part was 3 to 8 times the whole measured field.", "The remaining notes are on the crystal's structure and ground state.", "Its Eu has a moment of about 6 μB, which marks it as trivalent, or nearly so. The real trivalent ion has no moment in its ground state, since its orbital moment, which is left out here, cancels its spin. r²SCAN+rVV10 also puts its one empty majority-spin 4f level at or just above the Fermi level, which closes any real gap or makes it far too narrow.", "r²SCAN puts europium's filled 4f states too high, which often closes a gap, and then makes its magnetic order unreliable. In that functional the crystal's electrons nearly fill whole bands, so the real one may well be a semiconductor.", "Spin–orbit coupling takes the ground state's density of states at the Fermi level from 0.68 to 0.99 per eV per atom. So large a change may come from a sharp peak, and is then unreliable.", "r²SCAN+rVV10 can choose the wrong magnetic order in a metal."]}, "run_times": {"this_property": ["r²SCAN+rVV10 single point with electric field gradients, 2 runs (6 atoms, spin-polarised): 38 s (1,280 k-points) and 66 s (2,700 k-points) on 16 vCPUs (AMD EPYC)."]}}